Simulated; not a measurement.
{"formula": "Cs2CaCdBi2", "space_group": "P-4m2", "property": "band gap under pressure", "method": {"name": "r²SCAN+rVV10, from cells of slightly less and more volume with the shape and atoms relaxed, at 0 K", "program": "dft", "known_error": "In our tests of r²SCAN on nine mostly stiff crystals without moments, the gap's dE/d ln V was on average 1.0 eV from the measured one and its dE/dP 7 meV per GPa, though a soft crystal's error per GPa can be many times that."}, "notes": ["The remaining notes are on the crystal's structure and ground state.", "The ground state's two gaps alone don't show whether spin–orbit coupling has inverted the bands.", "Without spin–orbit coupling, the gap in r²SCAN+rVV10 of a compound of Pb, Bi or Po can be far wider than the real one, as it is in PbTe and Bi₂Te₃.", "With spin–orbit coupling a gap in r²SCAN+rVV10 is usually too narrow, unless the bands are inverted, so it needn't be nearer the real one than the gap without."], "caution": "Some of these results are doubtful; see the notes after them.", "values": {"gap_slope_with_pressure_meV_per_GPa": 105, "gap_slope_with_log_volume_eV": -2.04, "least_direct_gap_slope_with_log_volume_eV": -2.58, "hydrostatic_bulk_modulus_GPa": 19.4}, "structure": {"cell": {"a": 5.168, "c": 9.056}, "sites": [["Cs", "2g", 0, 0.5, 0.3563], ["Ca", "1a", 0, 0, 0], ["Cd", "1b", 0.5, 0.5, 0], ["Bi", "2g", 0, 0.5, 0.8044]], "relaxed_in": "r²SCAN+rVV10", "starting_structure": "a calculated one from the Open Quantum Materials Database"}, "ground_state": {"method": "r²SCAN+rVV10", "program": "dft", "energy_above_hull_meV_per_atom": 0, "band_gap_eV": 0.6, "band_gap_with_spin_orbit_eV": 0.15, "magnetic_order": "none"}, "notes_on_the_results": {"notes": ["With 2% less and more volume (steps of 0.02 in ln V), and the shape and atoms relaxed, the pressure changes by +0.41 and −0.36 GPa, which is a bulk modulus of 19.4 GPa. Each 1% of volume changes a by 0.29% and c by 0.42%.", "The r²SCAN+rVV10 gap changes by +41 meV when squeezed and by −40 meV when stretched, so dE/d ln V is −2.04 eV and dE/dP is 105.2 meV per GPa.", "The least direct gap changes by +52 meV when squeezed and by −51 meV when stretched, so its dE/d ln V is −2.58 eV and its dE/dP is 132.8 meV per GPa.", "Spin–orbit coupling more than halves the gap in r²SCAN+rVV10, so these values, which leave it out, may be far off."]}, "run_times": {"this_property": ["r²SCAN+rVV10 relaxation in a fixed cell, 5 runs (6 atoms, 150 k-points): from 22 s (1 step) to 44 s (4 steps) on 4 vCPUs (Intel Xeon), summing to 2.8 min.", "r²SCAN+rVV10 single point with band energies, 3 runs (6 atoms, 100 k-points, bands at 23 k-points): 10 to 15 s each on 4 vCPUs (Intel Xeon), summing to 35 s.", "Together these used 13 vCPU-minutes."]}}